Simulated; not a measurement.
{"formula": "BaCo2(P2O7)2", "space_group": "P-1", "property": "magnetic ordering temperature, exchange couplings and magnons", "method": {"name": "r²SCAN+U (U = 2.3 eV on Co) fit to collinear orders' energies, with a classical Monte Carlo", "program": "The DFT code and UppASD 6.0.2", "known_error": "On oxides and fluorides with a U it was mostly too low, and came within a quarter of the measured ordering temperature for 7 of 9 in our first test but only 1 of 11 in a second, where it gave 0.1 to 2 times the measured one, and it was far too high for a ferromagnetic iodide."}, "notes": ["These values belong to the calculated collinear order, which may well not be the real one, and another order would have others.", "The couplings are from the energies of collinear orders, with the relaxed crystal held. 25 runs were made, in cells of up to 42 atoms. The k-meshes have 18 to 45 points.", "The magnons are from linear spin-wave theory without anisotropy.", "The Curie–Weiss temperature is much rougher than an ordering temperature, and can have the wrong sign where couplings compete.", "A coupling's neighbours are the number of such pairs that an atom of its first site has, on average.", "With the same couplings, quantum spins S would have mean-field and Curie–Weiss temperatures (S + 1)/S times as large as these classical ones.", "With a U the couplings and magnons may still be too strong. Classical spins order too low, which can hide that in the temperature.", "The remaining notes are on the crystal's structure and ground state.", "In our tests on oxides, the gap in r²SCAN with a U missed measured ones by 0.5 eV on average, and was about as often too wide as too narrow.", "r²SCAN+U can choose the wrong magnetic order, or give one to a crystal that really has none."], "values": {"neel_temperature_K": 37, "mean_field_temperature_K": 60, "curie_weiss_temperature_K": -71, "model_keeps_the_order": true, "magnon_bandwidth_meV": 8.4, "fastest_magnon_speed_km_per_s": 5.4, "slowest_magnon_speed_km_per_s": 1.6, "mean_spins_with_what_they_induce_μB": {"Co": 4.0}, "chief_couplings": [{"pair": "Co–Co", "distance_Å": 4.79, "neighbours": 1, "spins": "opposed", "J_meV": -1.02}, {"pair": "Co–Co", "distance_Å": 5.04, "neighbours": 1, "spins": "parallel", "J_meV": -0.06}, {"pair": "Co–Co", "distance_Å": 5.12, "neighbours": 1, "spins": "parallel", "J_meV": -1.17}, {"pair": "Co–Co", "distance_Å": 5.24, "neighbours": 1, "spins": "opposed", "J_meV": -3.99}, {"pair": "Co–Co", "distance_Å": 5.66, "neighbours": 1, "spins": "parallel", "J_meV": -0.02}, {"pair": "Co–Co", "distance_Å": 6.12, "neighbours": 2, "spins": "opposed", "J_meV": -3.95}, {"pair": "Co–Co", "distance_Å": 6.25, "neighbours": 2, "spins": "opposed", "J_meV": -2.02}, {"pair": "Co–Co", "distance_Å": 7.08, "neighbours": 1, "spins": "parallel", "J_meV": -0.02}, {"pair": "Co–Co", "distance_Å": 7.4, "neighbours": 1, "spins": "opposed", "J_meV": 0.0}, {"pair": "Co–Co", "distance_Å": 7.51, "neighbours": 2, "spins": "parallel", "J_meV": -0.01}, {"pair": "Co–Co", "distance_Å": 7.64, "neighbours": 1, "spins": "opposed", "J_meV": 0.0}, {"pair": "Co–Co", "distance_Å": 7.85, "neighbours": 2, "spins": "parallel", "J_meV": -0.08}, {"pair": "Co–Co", "distance_Å": 8.88, "neighbours": 2, "spins": "opposed", "J_meV": 0.0}]}, "structure": {"cell": {"a": 6.124, "b": 6.25, "c": 7.849, "alpha": 96.1, "beta": 102.14, "gamma": 105.28}, "sites": [["Ba", "1a", 0, 0, 0], ["Co", "2i", 0.379, 0.6907, 0.2278], ["P", "2i", 0.1824, 0.4655, 0.8083], ["P", "2i", 0.4841, 0.2468, 0.3349], ["O", "2i", 0.0659, 0.6843, 0.2652], ["O", "2i", 0.2141, 0.6436, 0.9671], ["O", "2i", 0.2565, 0.5991, 0.6564], ["O", "2i", 0.3113, 0.3624, 0.2421], ["O", "2i", 0.3369, 0.3107, 0.8478], ["O", "2i", 0.4361, 0.0222, 0.2176], ["O", "2i", 0.475, 0.232, 0.5234]], "relaxed_in": "r²SCAN+U (U = 2.3 eV on Co)", "starting_structure": "a guess, made by putting other elements into another crystal's structure, and relaxing or resizing it with learned potentials"}, "ground_state": {"method": "r²SCAN+U", "program": "dft", "energy_above_hull_meV_per_atom": 13, "magnetic_order": "antiferromagnetic", "kind_of_order_is_decided_in_this_method": false}, "notes_on_the_results": {"notes": ["They are fitted to E = −Σ J e·e over pairs of unit vectors, so a positive J favours parallel spins. There are 14 couplings, out to 9.3 Å, which take in those of longer bonds. Of the couplings, 1 is too small to tell from none, and taken as none. The fit has no separate term for 4 bonds within that reach. The fit misses the energies by 0.00 meV per spin, where those energies span 17 meV per spin.", "All of one atom's couplings add up to: Co +15.5 meV. In such a sum each counts as positive where it favours this order. In the model, parallel spins lie 17 meV per spin above this order, with the structure held.", "In the model this order is stable against every small turn, so no spiral, canting or other order lies lower."]}, "run_times": {"this_property": ["r²SCAN+U single point, 25 runs (spin-polarised): from 13 s (21 atoms, 45 k-points) to 47 s (42 atoms, 24 k-points) on 16 vCPUs (AMD EPYC), summing to 11 min.", "UppASD, classical Heisenberg Monte Carlo temperature scan with the model's ground state and spin waves (4 spins and 36 couplings per cell, supercells of some thousands of spins): 17 s on 16 vCPUs (AMD EPYC).", "Together these used 3.0 vCPU-hours."]}}